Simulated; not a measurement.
{"formula": "YSc2Te", "space_group": "Cmcm", "property": "plasma frequency and Fermi velocity", "method": {"name": "r²SCAN+rVV10", "program": "The DFT code and BoltzTraP2 26.3.1", "known_error": "In our tests on 28 metals, its plasma frequencies missed the measured ones by 13% in the median and were mostly too high, most of all in the magnets Fe and FeSn, at 1.7 and 2.6 times the measured."}, "notes": ["BoltzTraP2 interpolated the bands from 452 irreducible k-points. The sums over the Fermi surface are at 300 K, without spin–orbit coupling. The plasma frequency is Drude's, unscreened. All electrons are taken to have one mean free path λ, which isn't calculated. Correlations that make electrons heavier are left out.", "These are the figures of the magnetic order that is given, and can change much with that order."], "caution": "The crystal's structure or ground state is in some doubt; see the notes after the results.", "values": {"plasma_frequency_eV": 2.39, "rms_fermi_velocity_1e5_m_per_s": 2.67, "resistivity_times_mean_free_path_1e-16_ohm_m2": 25.1, "lowest_plasma_frequency_eV": 1.41, "highest_plasma_frequency_eV": 3.05, "resistivity_times_mean_free_path_along_best_axis_1e-16_ohm_m2": 15.8, "resistivity_times_mean_free_path_along_worst_axis_1e-16_ohm_m2": 66.5, "spin_polarisation_of_current_percent": 35}, "structure": {"cell": {"a": 3.897, "b": 11.48, "c": 9.067}, "sites": [["Y", "4c", 0, 0.0524, 0.25], ["Sc", "8f", 0, 0.3621, 0.0386], ["Te", "4c", 0, 0.7668, 0.25]], "relaxed_in": "r²SCAN+rVV10", "starting_structure": "a calculated one from the Alexandria database"}, "ground_state": {"method": "r²SCAN+rVV10", "program": "dft", "energy_above_hull_meV_per_atom": 39, "magnetic_order": "ferromagnetic", "kind_of_order_is_decided_in_this_method": false}, "notes_on_the_results": {"notes": ["The plasma frequency is 3.05 eV along a, 2.41 along c and 1.41 along b, with a root mean square of 2.39.", "The resistivity times λ is 15.8 × 10⁻¹⁶ Ω m² along a, 24.2 along c and 66.5 along b, with a harmonic mean of 25.1.", "The mean plasma frequency is 1.96 eV for the majority spin and 1.36 eV for the minority spin, which add in squares. In these sums the two spins have 0.41 and 0.37 states per eV and atom, with root-mean-square velocities of 3.03 and 2.20 × 10⁵ m/s. With one relaxation time, the current's spin polarisation is 35%, in favour of the majority spin.", "The remaining notes are on the crystal's structure and ground state.", "The magnetic order is undecided, since the lowest states are too close to rank with confidence. DFT often gives a metal weak moments that the real one lacks, so this one's may not be real."]}, "run_times": {"this_property": ["r²SCAN+rVV10 single point with band energies, 5 runs (8 atoms, 432 k-points, spin-polarised): from 21 s (bands at 81 k-points) to 35 s (bands at 452 k-points) on 16 vCPUs (AMD EPYC), summing to 2.2 min.", "BoltzTraP2, band interpolation and Boltzmann transport, 3 runs (8 atoms, 14 bands): from 4 s (81 irreducible k-points) to 5 s (452 irreducible k-points) on 4 vCPUs (AMD EPYC), summing to 13 s.", "Together these used 36 vCPU-minutes."]}}